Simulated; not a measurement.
{"formula": "Rb6AgF8", "space_group": "P-1", "property": "magnetic ground state among collinear orders", "method": {"name": "r²SCAN", "program": "dft", "known_error": "On insulators without a U in our tests, it told rightly whether a magnet has a net moment or is an antiferromagnet in 124 of 135, missed measured ordered moments by 0.4 μB on average, and gave an order to 9 of 22 that really have none. Its competing phases and elements may have used any of our builds. Put on one zero, their energies agreed within 0.13 meV per atom in nine of ten, but about one magnetic run in fifty ended in another state."}, "notes": ["The moments are spins alone, and a site's is that within a sphere whose radius is about 0.4 of its atom's shortest bond.", "A label such as F2 counts that element's sites, in the structure's order."], "caution": "Some of these results are doubtful; see the notes after them.", "values": {"magnetic_order": "ferromagnetic", "kind_of_order_is_decided_in_this_method": false, "net_moment_μB_per_formula_unit": 1.0, "magnetisation_T": 0.038, "site_moments_μB": {"Ag": 0.56, "F2": 0.11, "F3": 0.1}}, "structure": {"cell": {"a": 7.052, "b": 7.129, "c": 7.328, "alpha": 69.04, "beta": 67.42, "gamma": 69.29}, "sites": [["Rb", "2i", 0.067, 0.4881, 0.6926], ["Rb", "2i", 0.291, 0.9423, 0.5153], ["Rb", "2i", 0.4864, 0.7007, 0.0686], ["Ag", "1a", 0, 0, 0], ["F", "2i", 0.0989, 0.8178, 0.3348], ["F", "2i", 0.1418, 0.7112, 0.9186], ["F", "2i", 0.2958, 0.0847, 0.8483], ["F", "2i", 0.3514, 0.3395, 0.3342]], "relaxed_in": "r²SCAN", "starting_structure": "a calculated one from the Alexandria database"}, "ground_state": {"method": "r²SCAN", "program": "dft", "energy_above_hull_meV_per_atom": 47}, "notes_on_the_results": {"notes": ["The crystal's relaxation began in space group R-3 with 15 atoms in the primitive cell, and didn't keep that symmetry.", "The magnetic order is undecided, since the lowest states are too close to rank with confidence. One of them has opposed spins and no net moment, and the values are for another. The spins lie 7.1 Å or more apart and hardly couple, so they would be paramagnetic at all but the lowest temperatures.", "This is the lowest state found from 12 collinear starts. With the two compared states relaxed and with the full k-points, the best other state, in which the share of Ag–Ag pairs that are opposed is all at 7.05 Å, all at 7.13 Å and all at 7.33 Å, lies within 0.1 meV per Ag of it.", "The starting structure's symmetry leaves electrons in a partly filled degenerate level, so strains that split it were tried too, and led to this state.", "Parallel spins gain 282 meV per Ag on leaving the crystal's symmetry, under which the electrons share a degenerate level's orbitals equally. That comes from filling some of those orbitals rather than others, together with the distortion, and mostly from the filling if the atoms hardly move.", "Without a U, the gap in r²SCAN of a compound with moments on an open d shell can be several times too narrow."]}}